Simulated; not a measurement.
{"formula": "InAl3Sb4", "space_group": "P-43m", "property": "orbital make-up of the electronic states", "method": {"name": "r²SCAN+rVV10, with Löwdin's projections of the states", "program": "our DFT code", "known_error": "In our tests on 61 crystals, our DFT code and VASP agreed within 0.05 eV on a centre and 1 point on a share nine times in ten, but another choice of orbitals often changes a share by 10 to 60% of itself, and typically moves a centre by 0.1 eV, or by 0.3 for an early metal's d and 0.7 for a metal's p."}, "notes": ["Our DFT code projects the states on free atoms' orbitals, made orthogonal by Löwdin's method, and our own script averages over energy, so counts and shares are approximate.", "A shell's centre is the mean energy of the middle 80% of its filled states, over all its element's atoms, and its marks are the means around their 10% and 90% points. Its count includes its share of the bonds, so a formally empty shell has one too.", "Energies are from the valence-band top, and states are counted down to −17 eV. A shell may have gaps between its marks, so its centre is a mean and needn't be a level. Weight in a distant band can pull a mark far out, and the centre too.", "The shares of the highest filled and the lowest empty state are means over any states that are degenerate with them. Those within 0.3 eV can differ, since a flatter band nearby can outweigh that state.", "The rest of the states lies in shells that aren't named, such as most elements' outer s, or in no orbital, as between the atoms.", "These states are calculated without spin–orbit coupling, which would split In 5p and Sb 5p.", "The remaining notes are on the crystal's structure and ground state.", "Without spin–orbit coupling, a narrow gap in r²SCAN+rVV10 of a compound of Sb, Te, Hg or Tl can be too wide as well as too narrow.", "With spin–orbit coupling a gap in r²SCAN+rVV10 is usually too narrow, so it needn't be nearer the real one than the gap without."], "values": {"filled_shells": {"In 5s": {"electrons_per_atom": 1.1, "centre_eV": -5.84, "lower_mark_eV": -10.0, "upper_mark_eV": -3.1}, "In 5p": {"electrons_per_atom": 1.9, "centre_eV": null, "lower_mark_eV": null, "upper_mark_eV": -0.8}, "Al 3p": {"electrons_per_atom": 1.9, "centre_eV": null, "lower_mark_eV": null, "upper_mark_eV": -1.2}, "Sb 5s": {"electrons_per_atom": 1.4, "centre_eV": -9.41, "lower_mark_eV": -10.4, "upper_mark_eV": -6.1}, "Sb 5p": {"electrons_per_atom": 3.6, "centre_eV": -2.56, "lower_mark_eV": -5.3, "upper_mark_eV": -0.8}}, "shares_within_0.3_eV_of_the_valence_band_top_percent": {"Sb 5p": 80, "Al 3p": 9, "In 5p": 8, "the rest": 2}, "shares_within_0.3_eV_of_the_conduction_band_bottom_percent": {"Sb 5p": 30, "In 5s": 23, "Al 3p": 13, "Sb 5s": 7, "In 5p": 6, "the rest": 20}, "shares_of_the_highest_filled_state_percent": {"Sb 5p": 83, "In 5p": 8, "Al 3p": 6, "Sb 5s": 1, "the rest": 3}, "shares_of_the_lowest_empty_state_percent": {"Sb 5p": 45, "In 5s": 33, "the rest": 22}}, "structure": {"cell": {"a": 6.245}, "sites": [["In", "1a", 0, 0, 0], ["Al", "3c", 0, 0.5, 0.5], ["Sb", "4e", 0.2582, 0.2582, 0.2582]], "relaxed_in": "r²SCAN+rVV10", "starting_structure": "an ordered model of a disordered alloy, made by putting other elements into a structure from the Materials Project or the Crystallography Open Database and relaxing it with the learned potential PET-OMat"}, "ground_state": {"method": "r²SCAN+rVV10", "program": "our DFT code", "energy_above_hull_meV_per_atom": 6, "magnetic_order": "none"}, "notes_on_the_results": {"notes": ["Part of In 5p lies far down, among the s bands, which pull its lower mark down to −9.6 eV, and can pull its centre too, which comes out at −3.33 eV, so neither is given as a value.", "Part of Al 3p lies far down, among the s bands, which pull its lower mark down to −9.6 eV, and can pull its centre too, which comes out at −3.71 eV, so neither is given as a value."]}, "run_times": {"this_property": ["Our DFT code, r²SCAN+rVV10 single point with density of states (8 atoms, 4×4×4 k-mesh, 9×9×9 k-mesh for the density of states): 9 s on 16 vCPUs (AMD EPYC)."]}}